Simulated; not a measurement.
{"formula": "Ni15Al4Sn", "space_group": "P4/mmm", "property": "relaxed structure and formation energy", "method": {"name": "r²SCAN", "program": "dft", "known_error": "On magnetic metals in our tests, it missed measured formation enthalpies by 0.08 eV per atom and volumes by 2% on average. Its competing phases and elements may have used any of our builds. Put on one zero, their energies agreed within 0.13 meV per atom in nine of ten, but about one magnetic run in fifty ended in another state."}, "notes": ["A learned potential took the relaxation's first steps, and DFT finished it. No distortion of lower symmetry was looked for, except any that an order of spins or orbitals brings, so the crystal may be unstable against one.", "The values with spin–orbit coupling rest on a further run, with no atom moved and the spins started along c. All the others leave it out.", "The hull is built from a list of measured and predicted phases of these elements, in the same method. Most of those were relaxed by a learned potential and then loosely by DFT, which in a few left the potential's cell as it was.", "In our tests the cohesive energies of 22 transition metals missed by 0.4 eV per atom on average, and a compound carries its elements' errors in proportion.", "The states at the Fermi level are averaged over about 0.1 eV.", "A label such as Ni1 counts that element's sites, in the structure's order.", "The formation energy is relative to ferromagnetic fcc Ni, fcc Al and grey Sn.", "Our list of phases has no other structure of this formula, so none was compared.", "The relaxed crystal is itself among the listed phases, one from the Materials Project.", "r²SCAN puts grey tin, the reference for Sn, about 0.1 eV per atom too far below white tin, the metal (against the real difference in Mehl et al., arXiv:2010.07168). So a metal's formation energy can be about 0.1 eV too high for each Sn atom, as our fit to measured intermetallics also finds, with a wide scatter. That changes its energy above the hull only where elemental Sn is a competing phase."], "caution": "Some of these results are doubtful; see the notes after them.", "structure": {"cell": {"a": 3.569, "c": 17.721}, "sites": [["Ni", "1a", 0, 0, 0], ["Ni", "2e", 0, 0.5, 0.5], ["Ni", "2g", 0, 0, 0.2056], ["Ni", "2g", 0, 0, 0.402], ["Ni", "4i", 0, 0.5, 0.1085], ["Ni", "4i", 0, 0.5, 0.304], ["Al", "2h", 0.5, 0.5, 0.2062], ["Al", "2h", 0.5, 0.5, 0.4021], ["Sn", "1c", 0.5, 0.5, 0]], "relaxed_in": "r²SCAN", "before_relaxation": {"source": "a calculated one from the Materials Project", "space_group": "P4/mmm", "cell": {"a": 3.617, "c": 17.891}, "sites": [["Ni", "1a", 0, 0, 0], ["Ni", "2e", 0, 0.5, 0.5], ["Ni", "2g", 0, 0, 0.203], ["Ni", "2g", 0, 0, 0.4002], ["Ni", "4i", 0, 0.5, 0.1069], ["Ni", "4i", 0, 0.5, 0.3012], ["Al", "2h", 0.5, 0.5, 0.2037], ["Al", "2h", 0.5, 0.5, 0.4], ["Sn", "1c", 0.5, 0.5, 0]]}}, "values": {"formation_energy_eV_per_atom": -0.358, "energy_above_hull_meV_per_atom": 8, "cohesive_energy_eV_per_atom": 4.73, "band_gap_eV": 0.0, "states_at_fermi_level_per_eV_per_atom": 0.55, "unenhanced_sommerfeld_coefficient_mJ_per_K2_per_mol_of_atoms": 1.31, "density_g_per_cm3": 8.14, "volume_Å3_per_atom": 11.29, "magnetic_order": "ferromagnetic", "kind_of_order_is_decided_in_this_method": false, "net_moment_μB_per_formula_unit": 3.89, "formation_energy_with_spin_orbit_eV_per_atom": -0.358, "band_gap_with_spin_orbit_eV": 0.0, "states_at_fermi_level_with_spin_orbit_per_eV_per_atom": 0.56, "dimensions_of_bonding": 3, "is_polar": false, "nearest_neighbours_Å": {"Ni–Ni": 2.48, "Ni–Al": 2.49, "Ni–Sn": 2.52}, "neighbours": {"Ni1": "4 Sn at 2.52 Å and 8 Ni at 2.62 Å [cuboctahedron]", "Ni2 and Ni6": "4 Al at 2.49 Å and 8 Ni at 2.49 to 2.52 Å [cuboctahedron]", "Ni3 and Ni4": "8 Ni at 2.48 to 2.49 Å and 4 Al at 2.52 Å [cuboctahedron]", "Ni5": "8 Ni (2 at 2.48, 4 at 2.52 and 2 at 2.62 Å), 2 Al at 2.49 Å and 2 Sn at 2.62 Å [cuboctahedron]", "Al1 and Al2": "12 Ni at 2.49 to 2.52 Å [cuboctahedron]", "Sn": "12 Ni (4 at 2.52 and 8 at 2.62 Å) [cuboctahedron]"}, "shortest_distances_of_other_pairs_Å": {"Al–Al": 3.47, "Sn–Sn": 3.57, "Al–Sn": 3.65}, "lowest_mixture_of_other_formulas": [{"formula": "Ni3Al", "space_group": "Pm-3m", "share_of_atoms": 0.8, "formation_energy_eV_per_atom": -0.424, "structure_is_from": "the Materials Project"}, {"formula": "Ni3Sn2", "space_group": "Pnma", "share_of_atoms": 0.125, "formation_energy_eV_per_atom": -0.215, "structure_is_from": "the Materials Project"}, {"formula": "Ni", "share_of_atoms": 0.075}], "energy_above_that_mixture_meV_per_atom": 8}, "notes_on_the_results": {"notes": ["The magnetic order is undecided, since the lowest states are too close to rank with confidence. DFT often gives a metal weak moments that the real one lacks, so this one's may not be real."]}, "run_times": {"relaxation_and_ground_state": ["r²SCAN single point, 2 runs (20 atoms): 20 s (50 k-points, spin-polarised) and 27 s (256 k-points, light settings) on 4 vCPUs (Intel Xeon).", "r²SCAN single point, 68 runs (spin-polarised): from 9 s (20 atoms, 256 k-points, light settings) to 4.4 min (40 atoms, 484 k-points) on 16 vCPUs, summing to 42 min.", "r²SCAN relaxation (20 atoms, 256 k-points, spin-polarised, 4 steps): 26 s on 16 vCPUs (Intel Xeon).", "r²SCAN single point, 2 runs (40 atoms, 128 k-points, spin-polarised, light settings): 4.7 to 18 min each on 32 vCPUs (Intel Xeon).", "r²SCAN single point, 3 runs (40 atoms, 128 k-points, spin-polarised, light settings): 8.4 to 16 min each on 16 vCPUs, summing to 37 min.", "r²SCAN single point with band energies (20 atoms, 968 k-points, bands at 124 k-points, spin-polarised): 43 s on 16 vCPUs (AMD EPYC).", "r²SCAN single point with density of states (20 atoms, 98 k-points, 784-point k-mesh for the density of states, spin-polarised): 24 s on 16 vCPUs (Intel Xeon).", "r²SCAN+SOC single point with density of states (20 atoms, 98 k-points, 784-point k-mesh for the density of states): 68 s on 16 vCPUs (AMD EPYC).", "Together these used 34 vCPU-hours."]}}